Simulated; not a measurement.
{"formula": "Mg3Al2Si3O12", "space_group": "Ia-3d", "property": "lattice thermal conductivity", "of": {"temperature_K": 600}, "method": {"name": "the phonons' Boltzmann equation with three-phonon, four-phonon and isotope scattering, and wave-like tunnelling between branches, on forces from r²SCAN", "program": "The DFT code, phono3py 4.13 and FourPhonon 1.3, with our own scripts for the force constants", "known_error": "In our test of r²SCAN near 300 K on 7 crystals with such strongly damped phonons, it was typically a factor of 1.4 from the measured value, and mostly too low."}, "notes": ["The conductivity is a mean over directions, for the perfect lattice as it is at 0 K, whether or not that survives to this temperature.", "The force constants were fitted to the forces in 18 randomly displaced supercells, with Born charges found by perturbation theory with r²SCAN.", "The strongest bonds set the cubic forces' share, which says little of a loosely held atom.", "The carriers' medians are weighted by the heat that each mode carries, and that of the free path needn't be the product of the other two. These medians follow whichever modes still carry the heat, so more scattering can raise them.", "Branches are counted from the lowest at each wavevector.", "The phonons' mesh has 125 wavevectors, and a listed mode's share of the heat is that of all its equivalent wavevectors together. The modes nearest Γ also stand for the longer waves that the mesh misses, so their shares, and those of the lowest frequencies, depend on the mesh. The four-phonon rates are sampled at random, so the lifetime and share of a mode that is scattered mostly that way can be far off.", "Tunnelling between branches is in the conductivity, and is left out of the shares of the heat and of the medians.", "The grains' walls are taken to scatter every phonon.", "Wavevectors q are in the reciprocal axes of the conventional cell.", "The remaining notes are on the crystal's structure and ground state.", "The gap in r²SCAN is typically 20 to 30% too narrow, by our tests."], "caution": "Some of these results are doubtful; see the notes after them.", "structure": {"cell": {"a": 11.449}, "sites": [["Mg", "24c", 0.125, 0, 0.25], ["Al", "16a", 0, 0, 0], ["Si", "24d", 0.375, 0, 0.25], ["O", "96h", 0.033, 0.5506, 0.3467]], "relaxed_in": "r²SCAN", "starting_structure": "a measured one from the Crystallography Open Database"}, "values": {"conductivity_W_per_m_K": 2.6, "isotopically_pure_conductivity_W_per_m_K": 2.7, "conductivity_in_100_nm_grains_W_per_m_K": 2.5, "frequency_below_which_heat_is_carried_in_100_nm_grains_cm-1": {"50%": 162, "90%": 575}, "percent_of_heat_by_the_lowest_three_branches_in_100_nm_grains": 46, "lattice_thermal_diffusivity_mm2_per_s": 0.66, "isochoric_heat_capacity_MJ_per_m3_K": 3.87, "heat_carriers": {"median_free_path_nm": 1.3, "median_speed_km_per_s": 3.3, "median_lifetime_ps": 0.46, "percent_of_heat_capacity_that_carries_half_the_heat": 1.1}, "frequency_below_which_heat_is_carried_cm-1": {"50%": 144, "90%": 570}, "percent_of_heat_by_frequency_cm-1": {"0 to 100": 45, "100 to 200": 13, "200 to 300": 10, "300 to 400": 8, "400 to 500": 9, "500 to 600": 7, "600 to 700": 3, "over 700": 5}, "percent_of_heat_by_branch": {"1": 19, "2": 15, "3": 13, "4": 0, "5": 0, "6": 0, "7 to 240": 51}, "modes_that_carry_the_most_heat": [{"branch": 3, "at": "q = (1/5, 1/5, 0)", "equivalent_wavevectors": 12, "frequency_cm-1": 74, "speed_km_per_s": 8.6, "lifetime_ps": 1.1, "percent_of_heat": 11.4}, {"branch": 1, "at": "q = (1/5, 1/5, 0)", "equivalent_wavevectors": 12, "frequency_cm-1": 42, "speed_km_per_s": 4.8, "lifetime_ps": 2.8, "percent_of_heat": 9.0}, {"branch": 2, "at": "q = (2/5, 1/5, 1/5)", "equivalent_wavevectors": 24, "frequency_cm-1": 72, "speed_km_per_s": 4.6, "lifetime_ps": 1.3, "percent_of_heat": 5.8}, {"branch": 1, "at": "q = (2/5, 1/5, 1/5)", "equivalent_wavevectors": 24, "frequency_cm-1": 70, "speed_km_per_s": 4.2, "lifetime_ps": 1.1, "percent_of_heat": 4.2}, {"branch": 2, "at": "q = (1/5, 1/5, 0)", "equivalent_wavevectors": 12, "frequency_cm-1": 43, "speed_km_per_s": 5.1, "lifetime_ps": 0.91, "percent_of_heat": 3.2}, {"branch": 1, "at": "q = (2/5, 0, 0)", "equivalent_wavevectors": 6, "frequency_cm-1": 59, "speed_km_per_s": 4.8, "lifetime_ps": 1.6, "percent_of_heat": 2.2}, {"branch": 2, "at": "q = (2/5, 0, 0)", "equivalent_wavevectors": 6, "frequency_cm-1": 59, "speed_km_per_s": 4.8, "lifetime_ps": 1.6, "percent_of_heat": 2.2}, {"branch": 2, "at": "q = (3/5, 1/5, 0)", "equivalent_wavevectors": 24, "frequency_cm-1": 90, "speed_km_per_s": 3.9, "lifetime_ps": 0.56, "percent_of_heat": 1.5}], "heat_capacity_weighted_anharmonic_linewidth_percent_of_frequency": 7.7, "that_linewidth_without_four_phonon_scattering_percent": 5.0, "cubic_forces_at_classical_thermal_displacements_percent_of_harmonic": 17, "four_phonon_percent_of_heat_carrying_phonons_scattering": 16, "tunnelling_percent_of_conductivity": 74}, "measured": ["The measured thermal conductivity of the lattice is about 4.4 W/(m K), at room temperature, by time-domain thermoreflectance, on a single crystal (Hung et al., 2024).", "Defects scatter too, so a real sample's value tends to lie below a perfect crystal's."], "ground_state": {"method": "r²SCAN", "program": "dft", "energy_above_hull_meV_per_atom": 17, "magnetic_order": "none"}, "notes_on_the_results": {"notes": ["The conductivity would be 7% higher without four-phonon scattering, and unchanged in the relaxation-time approximation.", "Our own correction for the longest sound waves, which phono3py's mesh samples poorly, gives 3% of the conductivity.", "Tunnelling isn't calculated again for the mean values without four-phonon scattering, with one isotope of each element and in grains, but is held at 1.9 W/(m K).", "By the fitted force constants, the lowest optical mode at Γ is 123 cm⁻¹, with 80% of its kinetic energy on Mg and 18% on O; and the lowest mode of the waves that double the cell, at N, is 89 cm⁻¹, moving the atoms mostly across the wavevector, with 46% of its kinetic energy on O, 25% on Mg, 18% on Si and 11% on Al.", "At 600 K its phonons are strongly damped. Heat then also shifts their frequencies, which is left out, and can change the value by a third or more.", "A separate calculation of its harmonic spectrum, by frozen waves, found no imaginary mode at its own wavevectors."]}, "run_times": {"this_property": ["Drawing of randomly displaced supercells: 10 s on 4 vCPUs (AMD EPYC).", "r²SCAN single point, 22 runs: from 31 s (320 atoms, 2 k-points) to 2.5 min (400 atoms, 4 k-points) on 16 vCPUs (AMD EPYC), summing to 27 min.", "r²SCAN DFPT permittivity and Born charges with their ground state (80 atoms, 3×3×3 k-mesh, further k-points of its own for the field's response): 39 s on 16 vCPUs (AMD EPYC).", "phono3py and FourPhonon, phonon Boltzmann transport with three-phonon scattering and randomly sampled four-phonon processes, after a fit of force constants to given forces (80 atoms, 125 three-phonon q-points): 13 min on 32 vCPUs (AMD EPYC).", "Together these used 14 vCPU-hours."]}}